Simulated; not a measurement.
{"formula": "Al2SbAs", "space_group": "P-4m2", "property": "a dopant's or impurity's charge states, levels and formation energy", "of": {"defect": "interstitial Mg"}, "series": ["Guests between the atoms in Al2SbAs (P-4m2)", "Mg between the atoms in different crystals"], "results": {"r²SCAN+rVV10": {"method": {"name": "r²SCAN+rVV10 supercell at one k-point, searched from several starting structures in PBEsol, with more supplied afterwards, corrected for its size, and set against HSE06's band edges, with the energies of the states that are stable or nearly so from a larger supercell of 96 atoms at four k-points", "program": "VASP 6.6.1 for the supercells and the alignment of the band edges, and our DFT code for the host's permittivities, gap in HSE06 and competing phases, with our own scripts for the search, the relaxations and the size correction", "known_error": "As it's run here, against 10 measured levels of interstitials (all in Si or Ge), this method was 0.08 eV off on average, or 7% of the gap (18% at worst), where guessing mid-gap is 27% off. Any that it didn't find in the gap (2) count as at its edge. That passed our mark. The tests of the method as it's run here weren't blind: the calculation, and our rules for which values count, were refined after results on those cases had been seen, though nothing was fitted to them. Formation energies were checked only for 8 interstitial 3d metals in Si, and were 0.43 eV (16%) from measured ones on average, and mostly too low.", "formation_energies": "They are VASP's, all lowered by 0.02 eV, which is our DFT code's difference from it on single points at a charge of +2, each with its own elements. That is because VASP's PAW files here are lighter."}, "values": {"host_band_gap_in_HSE06_eV": 1.33, "stable_charges": [2, 0], "further_charges_may_be_stable": true, "transition_levels": [{"charges": "+2/0", "above_valence_band_eV": 1.08, "below_conduction_band_eV": 0.25}], "formation_energy_with_fermi_level_at_valence_band_top_eV": {"+2": -0.13, "+1": 1.06, "0": 2.03}, "formation_energy_with_fermi_level_in_mid_gap_eV": 1.21, "growth_for_these_energies": {"favours_the_defect": "most", "chemical_potentials_from_elements_at_0_K_eV": {"Mg": -0.5}, "in_equilibrium_with": ["the phases into which the crystal would decompose, in its place", "elemental Al", "solid AlSb from the Materials Project", "solid Mg₃Sb₂ from the Materials Project"]}}, "bader_charges": {"method": "Bader's partition of r²SCAN+rVV10's density in our DFT code, on VASP's structures and spins, in units of e. They are usually much smaller than formal charges.", "by_the_cell's_charge": {"+2": {"guest": 1.64, "nearest_neighbours": [{"element": "Al", "count": 4, "mean_charge": 1.91, "in_the_perfect_crystal": 1.99}, {"element": "Sb", "count": 4, "mean_charge": -1.93, "in_the_perfect_crystal": -1.91}, {"element": "As", "count": 2, "mean_charge": -2.08, "in_the_perfect_crystal": -2.06}]}, "0": {"guest": 1.56, "nearest_neighbours": [{"element": "Al", "count": 1, "mean_charge": 0.73, "in_the_perfect_crystal": 1.98}, {"element": "Sb", "count": 2, "mean_charge": -1.92, "in_the_perfect_crystal": -1.91}, {"element": "As", "count": 2, "mean_charge": -2.11, "in_the_perfect_crystal": -2.06}]}}}, "second_code": {"method": "Our DFT code repeated the stable states in r²SCAN+rVV10 as single points on VASP's structures and spins, with its own PAW files and its own energies of the elements. It then searched each for a lower electronic state, with the spin free and the atoms held. The structures, the band edges, any change in a larger supercell and any hydrogen-like estimate are taken from the first calculation, so those aren't checked.", "levels_above_valence_band": {"(+2/0)": {"VASP_eV": 1.08, "dft_eV": 1.1, "difference_as_percent_of_the_gap": 1.6}}, "formation_energy_from_the_elements_in_mid_gap": {"VASP_eV": 0.73, "dft_eV": 0.7, "difference_as_percent": -3.2}, "search_by_charge": {"+2": "It found no state more than 0.05 eV lower.", "0": "It found no state more than 0.05 eV lower."}}}, "HSE06": {"method": {"name": "HSE06 supercell at one k-point, with the atoms relaxed from where r²SCAN+rVV10 left them after a search in PBEsol, and from the structures that were supplied afterwards, and corrected for its size, with r²SCAN+rVV10's changes of energy in a larger supercell of 96 atoms at four k-points", "program": "Our DFT code, after the semilocal runs in VASP 6.6.1, with our own scripts for the search, the relaxations and the size correction", "known_error": "As it's run here, against 9 measured levels of interstitials (all in Si or Ge), this method was 0.13 eV off on average, or 12% of the gap (28% at worst), where guessing mid-gap is 26% off. Any that it didn't find in the gap (2) count as at its edge. That missed our pass mark, since it lacked over a fifth of the levels. It gave no value for 1 more. The tests of the method as it's run here weren't blind: the calculation, and our rules for which values count, were refined after results on those cases had been seen, though nothing was fitted to them."}, "values": {"host_band_gap_eV": 1.34, "stable_charges": [2, 0], "further_charges_may_be_stable": true, "transition_levels": [{"charges": "+2/0", "above_valence_band_eV": 1.02, "below_conduction_band_eV": 0.32}]}}, "DD-RSH-CAM": {"method": {"name": "DD-RSH-CAM supercell at one k-point, with the atoms relaxed from where r²SCAN+rVV10 left them after a search in PBEsol, and from the structures that were supplied afterwards, and corrected for its size, with r²SCAN+rVV10's changes of energy in a larger supercell of 96 atoms at four k-points", "program": "Our DFT code, after the semilocal runs in VASP 6.6.1, with our own scripts for the search, the relaxations and the size correction", "known_error": "As it's run here, against 9 measured levels of interstitials (all in Si or Ge), this method was 0.23 eV off on average, or 20% of the gap (54% at worst), and mostly too high, where guessing mid-gap is 26% off. Any that it didn't find in the gap (2) count as at its edge. That missed our pass mark, since it lacked over a fifth of the levels. It gave no value for 1 more. The tests of the method as it's run here weren't blind: the calculation, and our rules for which values count, were refined after results on those cases had been seen, though nothing was fitted to them."}, "values": {"host_band_gap_eV": 1.42, "stable_charges": [2, 0], "further_charges_may_be_stable": true, "transition_levels": [{"charges": "+2/0", "above_valence_band_eV": 1.03, "below_conduction_band_eV": 0.4}]}}}, "agreement": "The functionals r²SCAN+rVV10, HSE06 and DD-RSH-CAM agree that this defect can turn positive (a donor level), and that it is stable at a charge of +2 and 0. A level counts here however deep it is, and needn't dope the crystal. Further charges may be stable in each. The one level that can be compared is (+2/0): r²SCAN+rVV10, HSE06 and DD-RSH-CAM put it 81%, 76% and 73% of the way up their gaps, and differ by 8% of the gap. These results aren't independent: they share the structures that were supplied, the hybrids otherwise start from r²SCAN+rVV10's structures and spins, or from each other's, and try no other charge, and r²SCAN+rVV10 takes HSE06's band edges.", "formation_energy_from_the_elements_in_mid_gap": {"about": "The guest comes from its element at 0 K, and any atom that it replaces returns to its own, so no compound limits their chemical potentials. The Fermi level is in the middle of HSE06's gap, and each method has its own lowest charge there. The elements have r²SCAN's structures and magnetic orders in each method, but for weak moments and moves worth under 0.05 eV, and any change that r²SCAN found in a larger supercell is added in each. Unless it's noted otherwise, the r²SCAN and rev-vdW-DF2 values are VASP's, shifted by our DFT code's difference from it on single points in r²SCAN. The HSE06 value comes from the same code and supercells as its levels, with no dispersion forces. The rev-vdW-DF2 value comes from single points in VASP on r²SCAN's structures and spins, at each charge within 0.5 eV of the lowest in r²SCAN. HSE06's and rev-vdW-DF2's formation energies haven't been checked against measurements.", "r²SCAN+rVV10": {"program": "VASP, shifted towards our DFT code", "charge": 2, "energy_eV": 0.7}, "HSE06": {"program": "our DFT code", "charge": 2, "energy_eV": 0.89, "by_charge_with_fermi_level_at_valence_band_top_eV": {"+2": -0.46, "0": 1.58}}, "rev-vdW-DF2": {"program": "VASP, shifted towards our DFT code", "charge": 2, "energy_eV": 0.79}, "agreement": {"on_the_sign": "they agree", "spread_eV": 0.19, "spread_as_percent_of_the_mean_size": 24}}, "explaining_quantities": {"about": "These are for the first supercell, and the charges that came out stable, except those whose energy is only an estimate. Each functional relaxes from the last one's structure, and stops once it's predicted to gain under 8 meV more (16 in r²SCAN, after its first step), so distances may be a few hundredths of an Å off its own minimum, or still the last one's. One k-point can split bonds that should be equal, by as much as 6% for a soft centre in a narrow gap, and so a splitting of that size doesn't show a real distortion. A guest's move off its site may be false too. Orbitals are Kohn–Sham ones at the supercell's one k-point, which misses the band edges, and count from that functional's own valence-band top with no correction for the cell's charge, so they aren't transition levels. The nearest atoms needn't all be bonded.", "host_band_edges_on_r²SCAN+rVV10's_structure_with_the_mean_potentials_aligned": {"r²SCAN+rVV10": {"valence_band_top_eV": 0.0, "conduction_band_bottom_eV": 1.02}, "HSE06": {"valence_band_top_eV": -0.25, "conduction_band_bottom_eV": 1.08}}, "host_static_permittivity_in_r²SCAN_principal_values": [11.1, 11.1, 11.2], "r²SCAN+rVV10": {"moments_and_shares": "within VASP's atomic spheres", "by_charge": {"+2": {"no_atom_moved_in_this_functional": true, "nearest_atoms_Å": {"Al": [2.81, 2.82, 2.82, 2.82], "As": [2.9, 2.92], "Sb": [2.95, 2.96, 2.97, 2.97]}, "largest_move_of_a_host_atom_Å": 0.2, "the_cell's_moment_μB": 0, "highest_filled_orbital": {"eV": -0.42, "percent_on_the_guest": 0}, "lowest_empty_orbital": {"eV": 1.15, "percent_on_the_guest": 13}}, "0": {"no_atom_moved_in_this_functional": true, "nearest_atoms_Å": {"As": [2.49, 2.65], "Al": [2.82], "Sb": [2.82, 2.82]}, "largest_move_of_a_host_atom_Å": 2.5, "the_cell's_moment_μB": 0, "highest_filled_orbital": {"eV": 0.64, "percent_on_the_guest": 2}, "lowest_empty_orbital": {"eV": 1.58, "percent_on_the_guest": 1}}}}, "HSE06": {"moments_and_shares": "Hirshfeld's and Voronoi's, in our DFT code", "by_charge": {"+2": {"nearest_atoms_Å": {"Al": [2.8, 2.81, 2.81, 2.81], "As": [2.9, 2.93], "Sb": [2.95, 2.96, 2.97, 2.97]}, "largest_move_of_a_host_atom_Å": 0.19, "the_cell's_moment_μB": 0, "highest_filled_orbital": {"eV": -0.46, "percent_on_the_guest": 0}, "lowest_empty_orbital": {"eV": 1.47, "percent_on_the_guest": 10}}, "0": {"nearest_atoms_Å": {"As": [2.5, 2.65], "Al": [2.82], "Sb": [2.83, 2.83]}, "largest_move_of_a_host_atom_Å": 2.48, "the_cell's_moment_μB": 0, "highest_filled_orbital": {"eV": 0.68, "percent_on_the_guest": 4}, "lowest_empty_orbital": {"eV": 1.92, "percent_on_the_guest": 2}}}}, "DD-RSH-CAM": {"moments_and_shares": "Hirshfeld's and Voronoi's, in our DFT code", "by_charge": {"+2": {"nearest_atoms_Å": {"Al": [2.8, 2.81, 2.81, 2.81], "As": [2.9, 2.93], "Sb": [2.95, 2.96, 2.97, 2.97]}, "largest_move_of_a_host_atom_Å": 0.19, "the_cell's_moment_μB": 0, "highest_filled_orbital": {"eV": -0.45, "percent_on_the_guest": 0}, "lowest_empty_orbital": {"eV": 1.53, "percent_on_the_guest": 11}}, "0": {"nearest_atoms_Å": {"As": [2.5, 2.65], "Al": [2.82], "Sb": [2.83, 2.83]}, "largest_move_of_a_host_atom_Å": 2.48, "the_cell's_moment_μB": 0, "highest_filled_orbital": {"eV": 0.63, "percent_on_the_guest": 4}, "lowest_empty_orbital": {"eV": 1.99, "percent_on_the_guest": 2}}}}}, "structure": {"host": {"relaxed_in": "r²SCAN+rVV10", "relaxed_by": "our DFT code", "cell": {"a": 4.179, "c": 5.918}, "sites": [["Al", "2g", 0, 0.5, 0.2691], ["Sb", "1a", 0, 0, 0], ["As", "1c", 0.5, 0.5, 0.5]], "starting_structure": "an ordered model of a disordered alloy, made by putting other elements into a structure from the Materials Project or the Crystallography Open Database and relaxing it with the learned potential PET-OMat"}, "defect_in_r²SCAN+rVV10": {"supercell_vectors_Å": [[-4.179, -8.358, -5.918], [4.179, -8.358, 5.918], [-8.358, 4.179, 5.918]], "the_16_nearest_atoms_from_the_guest_by_charge_Å": {"+2": [["Al", -2.25, 0.0, 1.68], ["Al", 0.01, 2.24, -1.71], ["Al", -0.02, -2.24, -1.71], ["Al", 2.26, 0.0, 1.69], ["As", 0.0, 0.0, 2.9], ["As", 0.0, 0.0, -2.92], ["Sb", 2.09, -2.08, -0.01], ["Sb", -2.09, 2.09, -0.01], ["Sb", 2.12, 2.08, -0.02], ["Sb", -2.11, -2.09, -0.01], ["Al", -0.01, 2.1, 4.28], ["Al", 0.0, -2.11, 4.29], ["Al", -2.1, -0.01, -4.31], ["Al", 2.1, 0.02, -4.33], ["Al", 2.05, 4.18, 1.58], ["Al", 4.19, -2.04, -1.62]], "0": [["As", 0.01, -2.14, -1.27], ["As", 0.02, 2.4, -1.12], ["Al", 0.03, 2.22, 1.74], ["Sb", -2.1, 0.27, 1.86], ["Sb", 2.12, 0.26, 1.84], ["Al", -2.07, -1.92, -2.54], ["Al", 2.08, -1.92, -2.55], ["Al", -2.05, 2.35, -2.47], ["Al", 2.1, 2.35, -2.5], ["Al", 0.08, -4.03, 0.23], ["Al", -4.13, 0.23, 0.18], ["Al", 4.19, 0.27, 0.23], ["Al", -2.03, -1.85, 3.42], ["Al", 2.14, -1.83, 3.43], ["Sb", -2.02, 0.23, -4.04], ["Al", 0.02, 4.54, 0.12]]}}}, "notes": {"on all the methods": ["Charges from +2 to 0 were calculated, in a supercell of 48 atoms whose images lie 11.1 Å apart. There, at one mean-value k-point, away from Γ, VASP relaxed 32 defect structures with PBEsol, and then, with r²SCAN+rVV10, the best at each charge that the defect held. A relaxation stops, often at its first step in the second functional, once it is predicted to gain under 4 meV more in the first or 8 meV in the second (16 after its first step), and that gain is counted. One that runs out of steps may have up to 50 meV left. The size correction (after Kumagai and Oba) uses a static permittivity of 11.1 to 11.2 by axis. Of the structures in PBEsol, 16 began from random places, at charges of +2 and +1. Where PBEsol left other forms near the best there, the lowest few were relaxed in r²SCAN+rVV10 too. Last, three in PBEsol began from the best structure of a nearby charge. That stage found no clearly lower state that is counted. After all that, one more structure was supplied, since other runs of ours suggested a lower state or a further stable charge. At 0 there was one that we had reached by relaxations, at this charge or others, from a starting structure with the guest in a host atom's place and that atom beside it. That one was relaxed in r²SCAN+rVV10 in the first supercell and, if it was sound there, in the larger one, which decides. That lowered r²SCAN+rVV10's own state by 1.20 eV at 0. Each form that we had reached so was also tried in PBEsol at any nearby charge where it seemed promising, and only the best were supplied.", "No run was made at a negative charge, since the search stops where PBEsol shows no level of the defect's own for more electrons, so such a state isn't ruled out.", "But for what was supplied, only its likeliest places and some random ones were calculated, so a lower one may have been missed.", "A guest that takes a host atom's site, and leaves that atom between the others, can count as this defect too, but the search often misses such forms. The values aren't compared with those of the two as separate defects, which may cost less.", "At a charge of 0 it has in effect taken one Al's site in the first supercell, so the atom without a site is the host's.", "Only the nearest neighbours are listed, so longer bonds may be left out.", "Every value leaves out spin–orbit coupling, which in r²SCAN+rVV10 narrows the host's gap by 0.17 eV (17%).", "The host was relaxed with its symmetry kept. On a coarser k-mesh that both codes took, VASP's gap with the supercell's PAW files differs from our DFT code's in HSE06 by +0.025 eV (+1.9%), and in DD-RSH-CAM by +0.101 eV (+7.2%). The conduction-band bottom is set by our DFT code's gap, so depths below it from VASP's cells would change by as much against VASP's own.", "DD-RSH-CAM's share of exact exchange comes from the electronic permittivity in r²SCAN, and wasn't made self-consistent. Fitted to the screening in the random-phase approximation on r²SCAN's bands, its inverse range is 1.17 Å⁻¹.", "The search can still miss a lower structure. In 91 settled defects of a random sample, twelve further random starting structures at each charge that they held lowered the least energy at some Fermi level by over 0.1 eV in 11, in r²SCAN's first supercell. The median of those falls was 0.4 eV (17% of the gap), and the largest 1.9 eV. Counting unstable charges too, 27 of 424 states fell by over 0.1 eV. This record's values include no such further random structures.", "To scale any error here, 0.1 eV is 7.5% of this crystal's gap in HSE06. The tests and other runs of ours that the methods' notes cite mostly used earlier builds of the programs."], "on r²SCAN+rVV10": ["Aligned by the mean electrostatic potential, HSE06's valence-band top lies 0.25 eV below r²SCAN+rVV10's, and its conduction-band bottom 0.06 eV above r²SCAN+rVV10's, whose gap is 1.02 eV with the supercell's settings. Unless it is said below, a deep level stays put while those edges move, so its depth changes by that edge's shift.", "With r²SCAN+rVV10, VASP also relaxed the states that are stable or nearly so in a larger supercell, of 96 atoms whose images lie 14.5 Å apart, and corrected them likewise. That changed their energies by −0.07 eV at +2, +0.08 eV at +1 and −0.02 eV at 0. In that cell they and the perfect crystal were last relaxed with four k-points in place of one, which by itself changed their energies by up to 0.04 eV, except that a state with a trapped or a widely spread carrier kept one, and takes that change from a state without it. The results include those changes, while the structures and the relaxation that follows a capture are the first cell's. Any other charge takes the change of the nearest one that was repeated. Counting from the valence-band top, the first cell alone gave (+2/+1) at 1.05 eV; (+1/0) at 1.06 eV.", "The level (+2/0) takes more than one electron at once (negative U), and there the charge +1 lies 0.11 eV higher.", "At a charge of +2, it has 4 Al at 2.81 Å, 2 As at 2.90 to 2.92 Å and 4 Sb at 2.96 Å. At a charge of 0, it has 2 As at 2.49 to 2.65 Å, 1 Al at 2.82 Å and 2 Sb at 2.82 Å, and one Al atom has moved 2.5 Å away from it.", "These energies put the crystal 37 meV per atom above its competing phases of other formulas, so it is taken as level with them, which narrows the chemical potentials' range or fixes them. From its element at 0 K, whatever else that would form, it costs 0.50 eV less.", "The following capture's numbers are only for information, and aren't settled, since a carrier has a wide orbital, which so small a cell confines. At a charge of 0 the defect can capture a hole from the valence-band top, which frees 0.97 eV. The atoms then rearrange, by 18.8 amu^½ Å in mass-weighted distance. An atom moves by 1.5 Å or more, even to the nearest copy of the final structure. Any error in HSE06's gap passes into these energies. So this capture's relaxation may include a step from one well to another, which one pair of parabolas doesn't describe, and no phonon energy, Huang–Rhys factor, barrier or width is given. This capture is at the level (+1/0), 0.97 eV above the valence-band top and 0.36 eV below the conduction-band bottom. That isn't among the levels above, since the state at a charge of +1 misses being stable by 0.11 eV where it comes nearest. In that state, with one unpaired electron and 50% of the atoms' spin on one Mg, four Al and one As, it has 4 Al at 2.83 Å, 2 As at 2.89 Å and 4 Sb at 2.95 Å. The guest has a host atom's site at a charge of 0 but not at +1, so the zero-phonon line and any relaxation energy include that rearrangement, which a capture may not bring about.", "With the Fermi level less than 0.06 eV above the valence-band top its energy is below zero, so it would form until it had pushed the Fermi level back.", "The chemical potentials rest on energies at 0 K in r²SCAN+rVV10, by our DFT code, of the elements, the host and any competing phases, each relaxed within its symmetry and searched for lower magnetic states in small cells. Those phases were picked from lists of known and predicted crystals by earlier calculations and learned potentials' estimates, so one may have been missed. Unmeasured cells that seem to be only the host with a little of the guest weren't counted."], "on HSE06": ["Our DFT code then relaxed the perfect cell and five of the defect's structures in HSE06, on the same lattice but without dispersion forces. The perfect cell's atoms moved by up to 0.01 Å, which gained 0.01 eV, and the defect's structures were given the same moves beforehand. The valence-band top and the gap of 1.34 eV are HSE06's by our DFT code for the crystal's own cell, whose atoms were relaxed likewise, but on a k-mesh and with its symmetry kept. That widened the gap by 0.01 eV.", "At each structure's end our DFT code searched for a lower electronic state, with the net spin free. The atoms were held in that search, so it can miss a state that is lower only once they have moved. For the states that count it found none more than 0.03 eV lower.", "Last, this hybrid relaxed the defect straight from each supplied structure. At 0 that gave the state that counts, whose gain on relaxing is from there.", "With r²SCAN+rVV10, VASP also relaxed the states that are stable or nearly so in a larger supercell, of 96 atoms whose images lie 14.5 Å apart, and corrected them likewise. That changed their energies by −0.07 eV at +2, +0.08 eV at +1 and −0.02 eV at 0. In that cell they and the perfect crystal were last relaxed with four k-points in place of one, which by itself changed their energies by up to 0.04 eV, except that a state with a trapped or a widely spread carrier kept one, and takes that change from a state without it. HSE06 wasn't run in that cell, and its energies at those charges are given the same changes. Any other charge takes the change of the nearest one that was repeated.", "As the Fermi level rises through the gap, the defect's charge goes from +2 to 0. (+2/0) lies 1.02 eV above the valence-band top and 0.32 eV below the conduction-band bottom. It takes more than one electron at once, but there the charge +1 lies 0.09 eV higher, so near that a negative U isn't shown. No negative state was found to be stable in the gap.", "Counting from the valence-band top, the study from r²SCAN+rVV10's energies, in HSE06's gap of 1.33 eV on r²SCAN's structure, has (+2/0) at 1.08 eV.", "At a charge of +2, it has 4 Al at 2.81 Å, 2 As at 2.91 Å and 4 Sb at 2.96 Å. At a charge of 0, it has 2 As at 2.50 to 2.65 Å, 1 Al at 2.82 Å and 2 Sb at 2.83 Å, and one Al atom has moved 2.5 Å away from it.", "The defect's own relaxation in HSE06 gained 0.00 eV at +2, 0.00 eV at +1 and 0.01 eV at 0.", "The following capture's numbers are only for information, and aren't settled, since one of its two states isn't counted as stable. At a charge of 0 the defect can capture a hole from the valence-band top, which frees 0.93 eV. The atoms then rearrange, by 18.7 amu^½ Å in mass-weighted distance, and give 0.38 eV to phonons, so the emission peaks at 0.55 eV. An atom moves by 1.5 Å or more, even to the nearest copy of the final structure. Any error in HSE06's gap passes into these energies. So this capture's relaxation may include a step from one well to another, which one pair of parabolas doesn't describe, and no phonon energy, Huang–Rhys factor, barrier or width is given. This capture is at the level (+1/0), 0.93 eV above the valence-band top and 0.41 eV below the conduction-band bottom. That isn't among the levels above, since the state at a charge of +1 misses being stable by 0.09 eV where it comes nearest. In that state, with one unpaired electron and 46% of the atoms' spin on one Mg, four Al and three As, it has 4 Al at 2.83 Å, 2 As at 2.90 Å and 4 Sb at 2.95 Å. The guest has a host atom's site at a charge of 0 but not at +1, so the zero-phonon line and any relaxation energy include that rearrangement, which a capture may not bring about."], "on DD-RSH-CAM": ["Our DFT code then relaxed the perfect cell and five of the defect's structures in DD-RSH-CAM, on the same lattice but without dispersion forces. The perfect cell's atoms moved by up to 0.01 Å, which gained 0.00 eV, and the defect's structures were given the same moves beforehand. The valence-band top and the gap of 1.42 eV are DD-RSH-CAM's by our DFT code for the crystal's own cell, whose atoms were relaxed likewise, but on a k-mesh and with its symmetry kept. That widened the gap by 0.01 eV. DD-RSH-CAM's share of exact exchange falls from 100% at short range to 11% at long range, which is the inverse of the crystal's electronic permittivity, and is half way between at 0.4 Å.", "At each structure's end our DFT code searched for a lower electronic state, with the net spin free. The atoms were held in that search, so it can miss a state that is lower only once they have moved. For the states that count it found none more than 0.03 eV lower.", "Last, this hybrid relaxed the defect straight from each supplied structure. At 0 that gave the state that counts, whose gain on relaxing is from there.", "With r²SCAN+rVV10, VASP also relaxed the states that are stable or nearly so in a larger supercell, of 96 atoms whose images lie 14.5 Å apart, and corrected them likewise. That changed their energies by −0.07 eV at +2, +0.08 eV at +1 and −0.02 eV at 0. In that cell they and the perfect crystal were last relaxed with four k-points in place of one, which by itself changed their energies by up to 0.04 eV, except that a state with a trapped or a widely spread carrier kept one, and takes that change from a state without it. DD-RSH-CAM wasn't run in that cell, and its energies at those charges are given the same changes. Any other charge takes the change of the nearest one that was repeated.", "As the Fermi level rises through the gap, the defect's charge goes from +2 to 0. (+2/0) lies 1.03 eV above the valence-band top and 0.40 eV below the conduction-band bottom. It takes more than one electron at once, but there the charge +1 lies 0.06 eV higher, so near that a negative U isn't shown. No negative state was found to be stable in the gap.", "Counting from the valence-band top, the study from r²SCAN+rVV10's energies, in HSE06's gap of 1.3 eV, has (+2/0) at 1.08 eV. That puts (+2/0) 0.25 eV below HSE06's conduction-band bottom.", "At a charge of +2, it has 4 Al at 2.81 Å, 2 As at 2.90 to 2.93 Å and 4 Sb at 2.96 Å. At a charge of 0, it has 2 As at 2.50 to 2.65 Å, 1 Al at 2.82 Å and 2 Sb at 2.83 Å, and one Al atom has moved 2.5 Å away from it.", "The defect's own relaxation in DD-RSH-CAM gained 0.00 eV at +2, 0.00 eV at +1 and 0.01 eV at 0.", "The following capture's numbers are only for information, and aren't settled, since one of its two states isn't counted as stable. At a charge of 0 the defect can capture a hole from the valence-band top, which frees 0.97 eV. The atoms then rearrange, by 18.7 amu^½ Å in mass-weighted distance, and give 0.41 eV to phonons, so the emission peaks at 0.56 eV. An atom moves by 1.5 Å or more, even to the nearest copy of the final structure. Any error in DD-RSH-CAM's gap passes into these energies. So this capture's relaxation may include a step from one well to another, which one pair of parabolas doesn't describe, and no phonon energy, Huang–Rhys factor, barrier or width is given. This capture is at the level (+1/0), 0.97 eV above the valence-band top and 0.45 eV below the conduction-band bottom. That isn't among the levels above, since the state at a charge of +1 misses being stable by 0.06 eV where it comes nearest. In that state, with one unpaired electron and 45% of the atoms' spin on one Mg, four Al and three As, it has 4 Al at 2.83 Å, 2 As at 2.89 Å and 4 Sb at 2.95 Å. The guest has a host atom's site at a charge of 0 but not at +1, so the zero-phonon line and any relaxation energy include that rearrangement, which a capture may not bring about."]}, "run_times": ["HSE06 single point, with a search for lower states, in our DFT code (48 atoms): 80 s on 8 vCPUs (AMD EPYC).", "HSE06 relaxation, with a search for lower states, in our DFT code, 5 runs (48 to 49 atoms): 55 to 332 s each on 8 vCPUs (AMD EPYC).", "HSE06 band edges of the host in our DFT code (4 atoms): 5 s on 16 vCPUs (AMD EPYC).", "HSE06 relaxation of the host's own cell in our DFT code (4 atoms): 9 s on 8 vCPUs (AMD EPYC).", "HSE06 band edges of the host in our DFT code (4 atoms): 7 s on 8 vCPUs (AMD EPYC).", "DD-RSH-CAM single point, with a search for lower states, in our DFT code (48 atoms): 116 s on 8 vCPUs (AMD EPYC).", "DD-RSH-CAM relaxation, with a search for lower states, in our DFT code, 5 runs (48 to 49 atoms): 111 to 274 s each on 8 vCPUs (AMD EPYC).", "DD-RSH-CAM band edges of the host in our DFT code (4 atoms): 6 s on 16 vCPUs (AMD EPYC).", "DD-RSH-CAM relaxation of the host's own cell in our DFT code (4 atoms): 16 s on 8 vCPUs (Intel Xeon).", "DD-RSH-CAM band edges of the host in our DFT code (4 atoms): 11 s on 8 vCPUs (AMD EPYC).", "HSE06 relaxation, with a search for lower states, in our DFT code, 2 runs (49 atoms): 13 to 20 s each on one H100.", "HSE06 single point, with a search for lower states, in our DFT code (49 atoms): 12 s on one H100.", "DD-RSH-CAM relaxation, with a search for lower states, in our DFT code, 2 runs (49 atoms): 17 to 24 s each on one H100.", "DD-RSH-CAM single point, with a search for lower states, in our DFT code (49 atoms): 15 s on one H100.", "HSE06 single point of a reference in our DFT code (2 atoms): 17 s on 8 vCPUs (AMD EPYC).", "r²SCAN+rVV10 single point, with a search for lower states, in our DFT code, 3 runs (48 to 49 atoms): 30 to 72 s each on 8 vCPUs (AMD EPYC, AMD EPYC 9755).", "r²SCAN+rVV10 single point of a reference in our DFT code (2 atoms): 4 s on 8 vCPUs (AMD EPYC)."]}